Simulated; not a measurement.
{"material": "amorphous SiO₂/largely crystalline HfO₂ with an oxide layer of 75% Tb and 25% Pr", "family": "dipole layers between amorphous silica and largely crystalline hafnia", "design": {"dopant": "Pr", "codopant": "Tb", "share": 75}, "added_cations_1e14_per_cm2": {"Pr": 1.81, "Tb": 5.44}, "method": "Learned potentials made this structure. NEP89 quenched the two films, and PET-MAD relaxed them, and then, with every mass set to 25 u, melted the middle of the stack at 5000 K, held it at 3200 K for 4.5 ps, cooled it to 1400 K in 9 ps and then to 100 K, and relaxed it. r²SCAN in our DFT code at 500 eV (PAW, Γ point, dipole correction) then relaxed it for up to 12 steps, towards 0.12 eV/Å. Atoms tagged 0 stayed where the potentials put them, and those tagged 2 moved as one body. The undoped stacks' and crystalline oxides' values were calculated beforehand in our DFT code, with the same PAW files. A threshold shift is the vacuum step of a blank, which is the same stack with a layer of HfO₂, less this stack's. The learned potential is poor for open 4f shells, so it melted La in place of Pr, and only the DFT relaxation tells the two apart. There Pr is trivalent, with its 4f electrons held in the core, so their levels are left out of the gap. The learned potential is poor for open 4f shells, so it melted Y in place of Tb, and only the DFT relaxation tells the two apart. There Tb is trivalent, with its 4f electrons held in the core, so their levels are left out of the gap.", "check_against_measurements": "This method missed its check: for six elements, differences between mean shifts were 0.32 V off, where 0.25 was allowed and predicting no change gives 0.44. That supports a large change's direction, and not its size. The other quantities are unchecked. No measured shift was compared for Pr. No measured shift was compared for Tb.", "limits": "There is no silicon channel, gate metal or fixed charge, and the layer was put at the interface by hand. The potentials have no explicit long-range electrostatics. PET-MAD's energies favour large dipoles more than r²SCAN's do, so it probably exaggerates differences between layers. The slab's free faces can set its gap. The melt's height is fixed by an assumed volume for each oxide, which the added thickness mostly repeats.", "note": "This is one small glass. Its step scatters from glass to glass by 0.6 to 1.2 V, depending on the layer, so only the mean of many is a prediction. A state's shares are as our DFT code divides it among the atoms, and another division would give other shares.", "caution": "Some of these results are doubtful; see the notes after them.", "zero_of_the_shifts": "The blank only adds HfO₂ to HfO₂, which should shift nothing, yet its vacuum step lies 0.26 ± 0.05 V from that of the stack with no layer, for an unknown cause. So the zero of these shifts is unsure by about that much, and those from the blank were mostly more negative than the measured ones.", "threshold_shift_of_all_cells_V": {"mean": -0.464, "standard_error": 0.074, "cells": 128, "mean_from_the_stack_with_no_layer": -0.199}, "r2SCAN": {"vacuum_step_hafnia_less_silica_eV": -0.889, "slab_gap_eV": 4.295, "highest_filled_state_shares": {"O": 0.94, "Si": 0.02, "Hf": 0.02, "Tb": 0.02, "Pr": 0.0}, "lowest_empty_state_shares": {"O": 0.56, "Si": 0.03, "Hf": 0.18, "Tb": 0.19, "Pr": 0.05}, "threshold_shift_V": -1.035, "largest_force_left_eV_per_angstrom": 0.089, "dopants": {"Pr": {"effective_coordination_number": 4.99, "oxygen_bond_angstrom": 2.429, "share_of_its_oxygens_on_Si": 0.36, "share_of_its_oxygens_on_Hf": 0.64}, "Tb": {"effective_coordination_number": 5.42, "oxygen_bond_angstrom": 2.283, "share_of_its_oxygens_on_Si": 0.36, "share_of_its_oxygens_on_Hf": 0.6}}, "Si_O_Si_bridges": 42, "oxygens_on_one_Si": 12, "O_O_bonds": 0}, "structure_from_the_learned_potentials": {"cell_angstrom": [10.5, 10.5, 29.0], "elements": "O O O O O Si O Si O O O O Si O Si O Si O Si O O O O Si O Si Si Si O Si O O O Si O Si Si O Si Si O O Si O O Si O Si O O O O O O O Si Si O O O O Si O O O O O O Si O O Si O O O O Hf O Hf Hf Hf Hf O O O O O O O Hf O O O O O O Hf O Hf Hf O O O O O O Hf O O O O Hf O Hf O O O Hf O Hf O O O O Hf O O O O O Hf Hf Hf O O Hf Hf O O Hf O Hf Hf Hf O O Tb O O O Tb Pr O O Tb O O O O Pr Tb Tb Tb O", "tags": "11101000101010011001111111101001000111111101001000110011101000000100001011211122222121222121112122121111212211212121222222112212221211111211211211111111111111111111", "positions_angstrom": [[3.323, 2.084, 9.654], [4.231, 4.642, 9.69], [8.406, 6.548, 12.422], [7.817, 4.798, 7.894], [1.237, 0.052, 13.678], [1.522, 1.25, 6.144], [5.402, 3.393, 7.637], [4.64, 0.647, 6.275], [7.092, 0.732, 12.363], [2.52, 8.545, 5.324], [7.777, 6.991, 9.642], [1.077, 5.396, 6.624], [4.249, 0.774, 9.317], [9.558, 6.74, 7.856], [8.636, 4.002, 6.738], [9.648, 0.938, 9.401], [4.75, 5.233, 11.119], [3.071, 0.876, 6.03], [10.462, 2.067, 8.497], [2.307, 7.642, 9.681], [4.936, 9.622, 12.626], [10.181, 9.552, 11.643], [4.827, 1.749, 13.178], [2.375, 7.127, 11.226], [8.794, 8.543, 16.112], [4.885, 8.725, 14.039], [5.494, 0.571, 12.189], [1.106, 8.886, 6.041], [2.106, 8.454, 12.149], [4.436, 5.568, 5.642], [0.708, 10.421, 5.581], [0.751, 2.977, 9.656], [4.964, 9.688, 5.641], [10.241, 6.297, 6.436], [1.336, 2.779, 5.538], [8.446, 1.214, 13.128], [7.806, 6.102, 11.027], [9.55, 1.555, 11.949], [4.949, 3.37, 13.667], [10.252, 0.509, 10.893], [6.337, 5.491, 11.115], [1.306, 5.979, 11.592], [2.011, 4.146, 6.17], [6.453, 8.848, 14.547], [1.316, 8.785, 7.668], [4.153, 4.334, 8.122], [2.002, 2.92, 11.981], [5.995, 3.208, 6.113], [0.04, 7.7, 5.658], [4.352, 5.691, 7.263], [3.897, 6.562, 11.409], [6.167, 3.96, 14.553], [7.597, 3.036, 6.007], [9.241, 5.176, 5.769], [3.191, 10.068, 9.337], [1.963, 2.237, 10.529], [0.86, 9.203, 12.848], [9.753, 3.099, 7.479], [8.778, 10.467, 14.123], [5.626, 4.54, 5.248], [3.855, 8.33, 7.562], [4.02, 8.399, 5.933], [4.667, 7.1, 5.196], [5.421, 1.825, 5.509], [1.115, 1.322, 7.689], [5.253, 0.725, 10.586], [2.792, 3.655, 7.524], [5.012, 0.698, 7.859], [2.661, 8.774, 8.585], [3.067, 4.83, 5.128], [8.96, 5.049, 10.282], [8.626, 5.834, 8.824], [5.902, 8.447, 19.579], [1.979, 3.069, 19.809], [2.182, 2.071, 23.87], [4.396, 10.478, 17.92], [3.764, 4.128, 19.706], [5.756, 0.522, 20.177], [7.431, 8.469, 23.443], [2.18, 5.882, 22.348], [0.431, 8.47, 23.446], [0.431, 3.218, 23.445], [7.432, 6.996, 22.055], [0.163, 5.626, 17.993], [0.43, 9.72, 21.861], [3.675, 3.588, 14.642], [0.432, 1.747, 22.056], [5.682, 7.324, 23.869], [0.432, 4.47, 21.863], [5.17, 6.777, 18.596], [9.179, 9.763, 23.817], [3.848, 2.521, 18.218], [0.129, 8.325, 13.985], [0.679, 3.299, 14.504], [9.18, 2.071, 23.869], [1.464, 8.804, 17.008], [3.932, 8.469, 23.447], [7.43, 1.746, 22.055], [7.602, 9.575, 19.797], [5.68, 5.882, 22.347], [4.02, 5.222, 18.023], [2.38, 0.232, 19.927], [5.546, 5.661, 20.275], [7.462, 3.08, 17.961], [2.181, 7.322, 23.872], [9.201, 3.205, 19.773], [5.68, 0.633, 22.345], [9.181, 7.322, 23.871], [7.418, 0.302, 18.196], [8.994, 8.354, 19.099], [3.929, 4.468, 21.864], [0.399, 4.497, 19.68], [7.43, 9.72, 21.86], [7.634, 3.13, 15.754], [3.929, 9.719, 21.862], [8.943, 1.466, 16.366], [2.178, 9.764, 23.82], [2.18, 0.634, 22.346], [0.431, 6.997, 22.056], [9.181, 0.634, 22.344], [5.681, 2.073, 23.87], [5.68, 4.514, 23.822], [9.038, 0.478, 20.224], [0.466, 2.992, 17.8], [7.431, 3.218, 23.446], [3.931, 1.746, 22.057], [2.15, 5.576, 20.24], [3.93, 6.995, 22.059], [7.429, 4.469, 21.862], [2.178, 4.513, 23.822], [9.171, 1.658, 18.466], [9.181, 5.883, 22.347], [7.425, 4.434, 19.683], [5.712, 3.212, 19.789], [3.336, 8.151, 18.936], [4.206, 9.697, 19.812], [5.727, 1.774, 18.313], [9.18, 4.512, 23.819], [1.771, 5.612, 15.704], [3.408, 9.084, 16.824], [5.681, 9.764, 23.819], [2.001, 1.616, 18.287], [0.406, 4.354, 16.224], [3.931, 3.218, 23.447], [2.032, 1.052, 16.297], [1.345, 0.746, 10.78], [2.341, 1.874, 14.225], [4.376, 7.211, 14.065], [9.124, 5.661, 20.221], [8.316, 2.586, 13.921], [8.887, 6.779, 17.524], [0.773, 8.872, 19.439], [7.016, 5.91, 18.183], [4.677, 7.527, 16.751], [8.493, 8.195, 13.862], [6.163, 1.71, 16.243], [4.633, 4.134, 12.281], [3.954, 9.669, 15.014], [0.249, 0.37, 18.213], [0.118, 4.307, 12.35], [0.196, 10.149, 15.804], [3.839, 5.692, 15.582], [7.298, 10.328, 16.007], [8.936, 4.788, 15.969]]}, "structure_after_r2SCAN": {"cell_angstrom": [10.5, 10.5, 29.0], "elements": "O O O O O Si O Si O O O O Si O Si O Si O Si O O O O Si O Si Si Si O Si O O O Si O Si Si O Si Si O O Si O O Si O Si O O O O O O O Si Si O O O O Si O O O O O O Si O O Si O O O O Hf O Hf Hf Hf Hf O O O O O O O Hf O O O O O O Hf O Hf Hf O O O O O O Hf O O O O Hf O Hf O O O Hf O Hf O O O O Hf O O O O O Hf Hf Hf O O Hf Hf O O Hf O Hf Hf Hf O O Tb O O O Tb Pr O O Tb O O O O Pr Tb Tb Tb O", "tags": "11101000101010011001111111101001000111111101001000110011101000000100001011211122222121222121112122121111212211212121222222112212221211111211211211111111111111111111", "positions_angstrom": [[3.264, 2.077, 9.563], [4.199, 4.631, 9.682], [8.367, 6.563, 12.387], [7.817, 4.798, 7.894], [1.146, 0.127, 13.536], [1.522, 1.25, 6.144], [5.402, 3.393, 7.637], [4.64, 0.647, 6.275], [7.113, 0.827, 12.178], [2.52, 8.545, 5.324], [7.742, 6.962, 9.633], [1.077, 5.396, 6.624], [4.233, 0.798, 9.274], [9.558, 6.74, 7.856], [8.636, 4.002, 6.738], [9.608, 0.926, 9.324], [4.709, 5.316, 11.065], [3.071, 0.876, 6.03], [10.462, 2.067, 8.497], [2.224, 7.651, 9.643], [4.859, 9.819, 12.373], [10.101, 9.554, 11.555], [4.895, 1.926, 13.035], [2.365, 7.154, 11.184], [8.632, 8.778, 15.933], [4.776, 8.942, 13.786], [5.514, 0.748, 12.032], [1.106, 8.886, 6.041], [2.035, 8.474, 12.101], [4.436, 5.568, 5.642], [0.708, 10.421, 5.581], [0.719, 2.982, 9.661], [4.964, 9.688, 5.641], [10.241, 6.297, 6.436], [1.336, 2.779, 5.538], [8.431, 1.363, 12.952], [7.774, 6.068, 11.015], [9.595, 1.619, 11.821], [4.899, 3.523, 13.59], [10.223, 0.494, 10.8], [6.318, 5.42, 11.09], [1.382, 5.949, 11.562], [2.011, 4.146, 6.17], [6.338, 9.053, 14.294], [1.316, 8.785, 7.668], [4.153, 4.334, 8.122], [2.02, 2.842, 11.926], [5.995, 3.208, 6.113], [0.04, 7.7, 5.658], [4.352, 5.691, 7.263], [3.941, 6.709, 11.235], [6.135, 4.245, 14.336], [7.597, 3.036, 6.007], [9.241, 5.176, 5.769], [3.244, 10.037, 9.364], [1.943, 2.193, 10.474], [0.79, 9.241, 12.772], [9.753, 3.099, 7.479], [8.718, 10.634, 13.97], [5.626, 4.54, 5.248], [3.855, 8.33, 7.562], [4.02, 8.399, 5.933], [4.667, 7.1, 5.196], [5.421, 1.825, 5.509], [1.115, 1.322, 7.689], [5.312, 0.934, 10.447], [2.792, 3.655, 7.524], [5.012, 0.698, 7.859], [2.661, 8.774, 8.585], [3.067, 4.83, 5.128], [8.954, 5.037, 10.276], [8.626, 5.834, 8.824], [5.826, 8.75, 19.213], [1.884, 3.368, 19.536], [2.064, 2.402, 23.517], [4.368, 10.747, 17.599], [3.669, 4.441, 19.37], [5.65, 0.843, 19.85], [7.314, 8.8, 23.09], [2.062, 6.214, 21.995], [0.314, 8.801, 23.093], [0.314, 3.549, 23.092], [7.314, 7.327, 21.702], [0.156, 5.854, 17.66], [0.313, 10.051, 21.508], [3.67, 3.642, 14.625], [0.314, 2.078, 21.702], [5.565, 7.655, 23.516], [0.314, 4.801, 21.51], [5.061, 7.094, 18.224], [9.062, 10.094, 23.464], [3.72, 2.798, 17.919], [0.024, 8.422, 13.921], [0.676, 3.308, 14.368], [9.063, 2.402, 23.516], [1.298, 8.953, 16.789], [3.814, 8.8, 23.093], [7.313, 2.077, 21.702], [7.528, 9.867, 19.472], [5.563, 6.213, 21.994], [3.916, 5.519, 17.67], [2.29, 0.518, 19.613], [5.405, 5.981, 19.916], [7.368, 3.374, 17.649], [2.063, 7.653, 23.518], [9.093, 3.522, 19.451], [5.562, 0.964, 21.992], [9.063, 7.653, 23.518], [7.308, 0.591, 17.893], [8.96, 8.674, 18.843], [3.811, 4.799, 21.511], [0.313, 4.767, 19.361], [7.313, 10.05, 21.506], [7.599, 3.384, 15.484], [3.812, 10.05, 21.509], [8.83, 1.714, 16.086], [2.061, 10.095, 23.466], [2.063, 0.964, 21.993], [0.314, 7.328, 21.703], [9.064, 0.965, 21.991], [5.563, 2.404, 23.517], [5.563, 4.845, 23.468], [8.899, 0.819, 19.903], [0.378, 3.213, 17.508], [7.313, 3.549, 23.093], [3.814, 2.077, 21.703], [2.032, 5.908, 19.89], [3.813, 7.326, 21.706], [7.311, 4.8, 21.509], [2.06, 4.844, 23.469], [9.068, 1.946, 18.171], [9.064, 6.214, 21.994], [7.306, 4.74, 19.336], [5.6, 3.527, 19.447], [3.216, 8.458, 18.644], [4.15, 9.98, 19.478], [5.608, 2.067, 17.991], [9.063, 4.843, 23.466], [1.668, 5.807, 15.269], [3.205, 9.449, 16.528], [5.564, 10.095, 23.466], [1.891, 1.872, 18.062], [0.345, 4.588, 15.935], [3.814, 3.549, 23.094], [2.071, 1.016, 16.162], [1.317, 0.699, 10.659], [2.396, 1.879, 14.101], [4.27, 7.436, 13.783], [9.005, 6.0, 19.811], [8.261, 2.793, 13.63], [8.847, 7.039, 17.348], [0.754, 9.102, 19.162], [6.895, 6.196, 17.826], [4.511, 7.871, 16.432], [8.384, 8.315, 13.712], [6.062, 2.0, 15.935], [4.414, 4.333, 12.285], [3.834, 9.94, 14.699], [0.135, 0.626, 17.944], [0.135, 4.236, 12.222], [0.012, 10.334, 15.63], [3.746, 5.926, 15.294], [7.129, 10.572, 15.734], [8.902, 5.012, 15.649]]}, "notes_on_the_results": {"known_limit": "Where our DFT code holds a lanthanide's 4f shell in the core, it uses pslibrary's PAW files with an added f projector. That projector was set by agreement with VASP, so a repeat in VASP isn't wholly independent. "}, "run_times": ["melt and quench of 2 cells with the learned potential PET-MAD, 64 runs (164 atoms): 2,642 to 5,636 s each on 4 vCPUs (AMD EPYC, Intel Xeon).", "r²SCAN relaxation in our DFT code, 128 runs (164 atoms): 145 to 1,518 s each on 16 vCPUs (AMD EPYC, Intel Xeon).", "HSE06 single point in our DFT code, 4 runs (164 atoms): 459 to 726 s each on 16 vCPUs (AMD EPYC)."]}